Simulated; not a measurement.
{"formula": "Zn(VO)2(PO4)2", "space_group": "Fdd2", "property": "electric field gradients and quadrupole couplings", "method": {"name": "r²SCAN+U (U = 1 eV on V)", "program": "dft", "known_error": "In our tests on 74 crystals, none a known magnet or with a U, 83 quadrupole couplings lay typically 10% from the measured ones, but small ones can be far off, and in four salts with nearly degenerate d orbitals Fe's Mössbauer splittings were mostly 1.6 to 3 times too large."}, "notes": ["The gradients are for atoms at rest. Vzz is the tensor's principal value of largest size. A coupling is the size of eQVzz/h, for the isotope's tabulated quadrupole moment Q (Stone, IAEA, INDC(NDS)-0833, 2021). A site's number counts its element's sites in the structure's order.", "The gradients are those of the magnetic state, whose order, uneven filling of the orbitals or slight distortion can give a site a gradient or an asymmetry that the structure's symmetry forbids. Where it makes a site's atoms differ, the largest is given. An NQR line leaves out the hyperfine field of that order, which would split it.", "The remaining notes are on the crystal's structure and ground state.", "r²SCAN+U can choose the wrong magnetic order, or give one to a crystal that really has none.", "A U can give moments to a compound with one d electron that really has none, as it does the metal SrVO₃, and VO₂, whose ions really pair."], "caution": "Some of these results are doubtful; see the notes after them.", "values": {"sites": {"Zn": {"Vzz_1e21_V_per_m2": 5.6, "asymmetry": 0.04, "isotope": "67Zn", "quadrupole_coupling_size_MHz": 16.5, "highest_NQR_line_MHz": 4.95}, "V": {"Vzz_1e21_V_per_m2": 5.25, "asymmetry": 0.56, "Vzz_axis": "at 84° to its shortest bond (to O)", "isotope": "51V", "quadrupole_coupling_size_MHz": 6.6, "highest_NQR_line_MHz": 1.37}, "P": {"Vzz_1e21_V_per_m2": 1.33, "asymmetry": 0.42}, "O1": {"Vzz_1e21_V_per_m2": 1.24, "asymmetry": 0.77, "isotope": "17O", "quadrupole_coupling_size_MHz": 0.769, "highest_NQR_line_MHz": 0.211}, "O2": {"Vzz_1e21_V_per_m2": 8.78, "asymmetry": 0.6, "isotope": "17O", "quadrupole_coupling_size_MHz": 5.44, "highest_NQR_line_MHz": 1.54}, "O3": {"Vzz_1e21_V_per_m2": 9.49, "asymmetry": 0.28, "isotope": "17O", "quadrupole_coupling_size_MHz": 5.87, "highest_NQR_line_MHz": 1.74}, "O4": {"Vzz_1e21_V_per_m2": -9.67, "asymmetry": 0.76, "isotope": "17O", "quadrupole_coupling_size_MHz": 5.99, "highest_NQR_line_MHz": 1.65}, "O5": {"Vzz_1e21_V_per_m2": 8.73, "asymmetry": 0.99, "isotope": "17O", "quadrupole_coupling_size_MHz": 5.4, "highest_NQR_line_MHz": 1.43}}}, "structure": {"cell": {"a": 11.126, "b": 15.916, "c": 7.129}, "sites": [["Zn", "8a", 0, 0, 0], ["V", "16b", 0.1091, 0.115, 0.6254], ["P", "16b", 0.0056, 0.2927, 0.5087], ["O", "16b", 0.0091, 0.4185, 1.0098], ["O", "16b", 0.0082, 0.1401, 0.8566], ["O", "16b", 0.0194, 0.339, 0.6935], ["O", "16b", 0.1136, 0.2339, 0.4686], ["O", "16b", 0.1103, 0.2625, 0.0299]], "relaxed_in": "r²SCAN+U (U = 1 eV on V)", "starting_structure": "a calculated one from the Alexandria database"}, "ground_state": {"method": "r²SCAN+U", "program": "dft", "energy_above_hull_meV_per_atom": 54, "magnetic_order": "ferromagnetic", "kind_of_order_is_decided_in_this_method": false}, "notes_on_the_results": {"notes": ["By Löwdin's projections, V's d orbitals hold 3.15 electrons, and dxy + dx²−y² − (dxz + dyz)/2 − dz² is −0.14, with z along the axis of Vzz. These counts move charge from anions to cations, so they compare only between sites with like neighbours, and to about 0.03 electron. A positive imbalance makes Vzz more positive, but uneven p orbitals, which aren't counted, often outweigh it.", "Where the asymmetry is near 1, Vzz's sign and axis say little.", "The remaining notes are on the crystal's structure and ground state.", "The magnetic order is undecided, since the lowest states are too close to rank with confidence.", "The electrons with a U may settle in several states, and this is the lowest that a search found in this cell."]}, "run_times": {"this_property": ["r²SCAN+U single point with electric field gradients (30 atoms, 135 k-points, spin-polarised): 47 s on 16 vCPUs (AMD EPYC).", "r²SCAN+U single point (30 atoms, 135 k-points, spin-polarised): 62 s on 16 vCPUs (AMD EPYC).", "Together these used 29 vCPU-minutes."]}}